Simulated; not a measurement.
{"formula": "HgCl", "space_group": "I4/mmm", "property": "relaxed structure and ground state", "method": {"name": "LDA", "program": "dft", "in_general": "The crystal is relaxed with density functional theory in a plane-wave PAW code, using LDA, the local density approximation, with spin. DFT starts from a learned potential's guess (PET-MAD or PET-OMat) where that lies near the starting structure, and from the starting structure too where the guess goes far. A few collinear magnetic orders are tried wherever a moment survives, and the relaxation keeps the starting symmetry unless such an order lowers it. All this is at 0 K, for perfectly ordered crystals, without zero-point energy, spin–orbit coupling, a Hubbard U or long-range dispersion forces.", "caveats": ["Its PAW files were made for PBE, and in tests two programs' LDA formation energies typically differed by 0.01 eV per atom, and by 0.02 in oxides."]}, "values": {"volume_Å3_per_atom": 24.93, "density_g_per_cm3": 7.86, "formation_energy_eV_per_atom": -0.659, "band_gap_eV": 2.11, "least_direct_gap_eV": 3.03, "magnetic_order": "none"}, "structure": {"cell": {"a": 4.287, "c": 10.853}, "sites": [["Hg", "4e", 0, 0, 0.1169], ["Cl", "4e", 0, 0, 0.3403]], "relaxed_in": "LDA", "starting_structure": "a measured one from the Crystallography Open Database", "before_relaxation": {"space_group": "I4/mmm", "cell": {"a": 4.479, "c": 10.905}, "sites": [["Hg", "4e", 0, 0, 0.119], ["Cl", "4e", 0, 0, 0.3356]]}}, "measured": ["Measured at an unlisted temperature: a = 4.479 Å and c = 10.905 Å (Calos et al., Zeitschrift für Kristallographie 187, 305, 1989; COD 9008395). The relaxed volume is 8.8% smaller. In the measured cell, the relaxed fractional coordinates put every atom within 0.06 Å of its measured place."], "notes_on_the_results": {"notes": ["Relaxed HgCl: space group I4/mmm, 4 atoms in the primitive cell, 24.93 Å³ per atom, 7.86 g/cm³", "Neighbours: Hg has 5 Cl (1 at 2.43 and 4 at 3.07 Å) and 1 Hg at 2.54 Å. Cl has 5 Hg (1 at 2.43 and 4 at 3.07 Å).", "The strongest bonds, judged by their lengths, form separate Hg₂Cl₂ groups, and the shortest contact between those is Hg–Cl at 3.07 Å.", "Formation energy: −0.659 eV per atom, from solid Hg (space group R-3m) and Cl₂ molecules.", "Magnetism: no moments survive from a start with parallel spins.", "Band gap (LDA): 2.11 eV, indirect, from a point near k = (0.46, 0, 0.38) to a point near k = (0, 0, 0.69). The least direct gap is 3.03 eV, at a point near k = (0.02, 0.02, 0.8). Here k is in the reciprocal axes of the conventional cell."]}, "run_times": {"this_calculation": ["LDA single point (4 atoms, 75 k-points, spin-polarised): 3 s on 4 vCPUs (Intel Xeon).", "LDA relaxation, 2 runs (4 atoms): 8 s (75 k-points, 10 steps) and 11 s (400 k-points, 2 steps) on 4 vCPUs (Intel Xeon).", "LDA single point with band energies, 3 runs (4 atoms, 128 k-points): from 5 s (bands at 61 k-points) to 7 s (bands at 28 k-points) on 4 vCPUs (Intel Xeon), summing to 17 s.", "Together these used 2.6 vCPU-minutes."]}}